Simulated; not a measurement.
{"formula": "Ag2MgSnTe4", "space_group": "I-42m", "property": "band gap", "method": {"name": "HSE06, without phonons or spin–orbit coupling, but for the values that name the coupling", "program": "dft", "known_error": "In our tests on 80 compounds of Cu or Ag, HSE06 missed the measured gap by 0.35 eV on average, and was usually too narrow."}, "notes": ["The change that spin–orbit coupling makes to the gap is from HSE06 made self-consistent with it.", "The remaining notes are on the crystal's structure and ground state.", "The ground state's two gaps alone don't show whether spin–orbit coupling has inverted the bands."], "caution": "The crystal's structure or ground state is in some doubt; see the notes after the results.", "structure": {"cell": {"a": 6.396, "c": 12.93}, "sites": [["Ag", "4d", 0, 0.5, 0.25], ["Mg", "2a", 0, 0, 0], ["Sn", "2b", 0, 0, 0.5], ["Te", "8i", 0.2478, 0.2478, 0.3726]], "relaxed_in": "r²SCAN+rVV10", "starting_structure": "a calculated one, made by putting other elements into a structure from the Materials Project or the Crystallography Open Database and relaxing it with the learned potential PET-OMat"}, "values": {"band_gap_eV": 0.84, "gap_type": "direct", "valence_top_at": "Γ", "conduction_bottom_at": "Γ", "least_direct_gap_eV": 0.84, "band_gap_with_spin_orbit_eV": 0.61, "least_direct_gap_with_spin_orbit_eV": 0.61}, "ground_state": {"method": "r²SCAN+rVV10", "program": "dft", "energy_above_hull_meV_per_atom": 42, "band_gap_eV": 0.4, "band_gap_with_spin_orbit_eV": 0.22, "magnetic_order": "none"}, "notes_on_the_results": {"notes": ["The remaining notes are on the crystal's structure and ground state.", "Another structure of this formula, one from Alexandria in space group I-4, lies 8 meV per atom below the crystal."]}, "run_times": {"this_property": ["HSE06 single point with band energies (8 atoms, 75 k-points, bands at 1 k-point): 29 s on 16 vCPUs (AMD EPYC).", "HSE06 single point, 2 runs (8 atoms): 40 s (32 k-points) and 47 s (75 k-points) on 16 vCPUs (AMD EPYC).", "HSE06 single point (8 atoms, 32 k-points): 13 s on 16 vCPUs (AMD EPYC).", "HSE06+SOC single point (8 atoms, 75 k-points): 2.8 min on 16 vCPUs (AMD EPYC).", "HSE06+SOC single point with band energies (8 atoms, 75 k-points, bands at 3 k-points): 4.9 min on 32 vCPUs (AMD EPYC).", "Together these used 3.9 vCPU-hours."]}}